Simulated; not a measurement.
{"formula": "Mo3Mn3B4", "space_group": "Amm2", "property": "relaxed structure and formation energy", "method": {"name": "r²SCAN", "program": "dft", "known_error": "On magnetic metals in our tests, it missed measured formation enthalpies by 0.08 eV per atom and volumes by 2% on average. Its competing phases and elements may have used any of our builds. Put on one zero, their energies agreed within 0.13 meV per atom in nine of ten, but about one magnetic run in fifty ended in another state."}, "notes": ["A learned potential took the relaxation's first steps, and DFT finished it. No distortion of lower symmetry was looked for, except any that an order of spins or orbitals brings, so the crystal may be unstable against one.", "The hull is built from a list of measured and predicted phases of these elements, in the same method. Most of those were relaxed by a learned potential and then loosely by DFT, which in a few left the potential's cell as it was.", "In our tests the cohesive energies of 22 transition metals missed by 0.4 eV per atom on average, and a compound carries its elements' errors in proportion.", "The states at the Fermi level are averaged over about 0.1 eV.", "A label such as Mo1 counts that element's sites, in the structure's order.", "The formation energy is relative to bcc Mo, antiferromagnetic δ-Mn (lower in r²SCAN than its usual form) and α-rhombohedral B.", "Our list of phases has no other structure of this formula, so none was compared.", "The relaxed crystal is itself among the listed phases, one from the Materials Project.", "r²SCAN can give a metal moments that are too large, or that the real one lacks, and can choose the wrong order."], "caution": "Some of these results are doubtful; see the notes after them.", "values": {"formation_energy_eV_per_atom": -0.443, "energy_above_hull_meV_per_atom": 25, "cohesive_energy_eV_per_atom": 5.58, "band_gap_eV": 0.0, "states_at_fermi_level_per_eV_per_atom": 0.31, "unenhanced_sommerfeld_coefficient_mJ_per_K2_per_mol_of_atoms": 0.74, "density_g_per_cm3": 8.02, "volume_Å3_per_atom": 10.27, "magnetic_order": "antiferromagnetic", "kind_of_order_is_decided_in_this_method": false, "net_moment_μB_per_formula_unit": 0.0, "dimensions_of_bonding": 3, "is_polar": true, "nearest_neighbours_Å": {"B–B": 1.79, "Mn–B": 2.23, "Mo–B": 2.31}, "neighbours": {"Mo1": "6 B at 2.33 Å, 5 Mn (4 at 2.66 and 1 at 2.84 Å) and 6 Mo (2 at 2.98, 2 at 3.00 and 2 at 3.13 Å)", "Mo2": "6 B (2 at 2.31, 2 at 2.33 and 2 at 2.34 Å), 6 Mn (4 at 2.62 to 2.63 and 2 at 2.96 to 3.00 Å) and 5 Mo at 2.87 to 3.13 Å", "Mn1": "6 B at 2.26 Å, 4 Mn at 2.61 Å and 5 Mo (1 at 2.84, 2 at 2.96 and 2 at 3.00 Å)", "Mn2": "4 B at 2.23 to 2.40 Å, 2 Mn at 2.61 Å and 6 Mo (2 at 2.62, 2 at 2.63 and 2 at 2.66 Å)", "B1": "1 B at 1.87 Å, 6 Mo (4 at 2.31 and 2 at 2.33 Å) and 2 Mn at 2.34 Å", "B2 and B3": "1 B at 1.79 to 1.87 Å, 4 Mn at 2.23 to 2.40 Å and 4 Mo at 2.33 to 2.34 Å"}, "lowest_mixture_of_other_formulas": [{"formula": "Mo2MnB2", "space_group": "P4/mbm", "share_of_atoms": 0.75, "formation_energy_eV_per_atom": -0.499, "structure_is_from": "the Materials Project"}, {"formula": "MnB", "space_group": "Pnma", "share_of_atoms": 0.2, "formation_energy_eV_per_atom": -0.468, "structure_is_from": "the Materials Project"}, {"formula": "Mn", "share_of_atoms": 0.05}], "energy_above_that_mixture_meV_per_atom": 25}, "structure": {"cell": {"a": 3.133, "b": 8.129, "c": 8.062}, "sites": [["Mo", "2a", 0, 0, 0], ["Mo", "4d", 0, 0.1765, 0.3273], ["Mn", "2a", 0, 0, 0.6483], ["Mn", "4e", 0.5, 0.2466, 0.5776], ["B", "2b", 0.5, 0, 0.2143], ["B", "2b", 0.5, 0, 0.4469], ["B", "4e", 0.5, 0.1102, 0.8176]], "relaxed_in": "r²SCAN", "before_relaxation": {"source": "a calculated one from the Materials Project", "space_group": "Amm2", "cell": {"a": 3.135, "b": 8.137, "c": 8.122}, "sites": [["Mo", "2a", 0, 0, 0], ["Mo", "4d", 0, 0.178, 0.3248], ["Mn", "2a", 0, 0, 0.6491], ["Mn", "4e", 0.5, 0.2471, 0.5752], ["B", "2b", 0.5, 0, 0.2137], ["B", "2b", 0.5, 0, 0.4425], ["B", "4e", 0.5, 0.1108, 0.8174]]}}, "notes_on_the_results": {"notes": ["The magnetic order is undecided, since the lowest states are too close to rank with confidence."]}, "run_times": {"relaxation_and_ground_state": ["The learned potential PET-OMat, first guess at the structure, which DFT may not use (10 atoms): 6 s on 4 vCPUs (AMD EPYC).", "r²SCAN single point, 11 runs: from 7 s (10 atoms, 80 k-points, spin-polarised) to 70 s (20 atoms, 200 k-points, spin-polarised, light settings) on 4 vCPUs, summing to 5.7 min.", "r²SCAN single point, 7 runs (spin-polarised): from 6 s (10 atoms, 400 k-points, light settings) to 42 s (20 atoms, 224 k-points, light settings) on 16 vCPUs, summing to 2.3 min.", "r²SCAN single point, 3 runs (20 atoms, spin-polarised): from 3 s (192 k-points, light settings) to 4 s (256 k-points, light settings) on one H100 GPU, summing to 10 s.", "r²SCAN relaxation (10 atoms, 384 k-points, spin-polarised, 6 steps): 60 s on 4 vCPUs (Intel Xeon Platinum 8488C).", "r²SCAN relaxation (20 atoms, 192 k-points, spin-polarised, 5 steps): 41 s on 16 vCPUs (Intel Xeon).", "r²SCAN relaxation (20 atoms, 192 k-points, spin-polarised, 6 steps): 5 s on one H100 GPU.", "r²SCAN single point (10 atoms, 384 k-points, spin-polarised, light settings): 88 s on 4 vCPUs (Intel Xeon 6975P-C).", "r²SCAN single point with band energies (20 atoms, 396 k-points, bands at 191 k-points, spin-polarised): 5 s on one H100 GPU.", "Together these used 81 vCPU-minutes and 20 s of an H100."]}}